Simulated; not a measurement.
{"title": "Diffusion of Ti through Mo₃Al, by Mo vacancies", "series": ["Guests in Mo₃Al, on the Mo site", "Ti in intermetallic compounds, on a host atom's site"], "method": "Plane-wave PAW DFT in our DFT code, in a neutral periodic cell of the ideal crystal, of fixed size, at 0 K, with no zero-point energy or spin–orbit coupling. The learned potential PET-MAD-S 1.6 proposed starting structures, and gives none of the values. r²SCAN relaxed them with quicker settings: a 2×2×2 k-mesh, a smearing of 0.2 eV, coarser grids, larger cores for a host's late metals, and plane waves that fade out around 390 eV. r²SCAN's energies are single points at those structures, on a 5×5×5 mesh (interpolated from a coarser one) with that cutoff at 450 eV and a search for lower electronic and magnetic states, and are extrapolated from a smearing of 0.1 eV to none. PBEsol, RPBE and optB86b-vdW gave single points on the coarse mesh, with spin only where r²SCAN has moments and with those structures stretched to each one's own lattice, and take r²SCAN's correction for the mesh.", "search": "The potential found 10 forms and tried 51 paths between them. r²SCAN then made 10 relaxations, screened the saddles that could matter by single points, and made 7 climbing-image elastic bands, from bent starts. No saddle's vibrations were calculated. The search allows one vacancy, within 4.7 Å of the guest, and at most one host atom on a wrong site, so it leaves out clusters of vacancies. This is diffusion through the perfect lattice, while in a real film grain boundaries are often much faster.", "definitions": "The migration barrier is the highest saddle of the lowest path found on which the guest can travel without end, over the defect's lowest form. The pair has to travel as a whole, so the vacancy must also get round the guest, or leave it and come back. A binding energy is positive where the two attract. The activation energies are the highest saddle over the lone guest on its site, with and without the cost of making the vacancy, and hold at low temperature while few guests are paired. But where a vacancy costs less than the binding energy, most guests on these sites are paired in equilibrium, so the one with equilibrium vacancies counts from the pair, and equals the migration barrier. Clusters aren't allowed for. A guest that prefers another sort of site has to pay that difference too. A removed host atom goes to a reservoir at either of two limits. Each is where the host meets that pure element (body-centred cubic Mo; face-centred cubic Al) or, if that comes first, where the other element's vacancies cost nothing. Each method has its own limits, which are named as in r²SCAN. These are outer bounds, which ignore antisites, the host's other compounds and any that the guest would form. A relaxation volume is by how much the defect would swell a free crystal, and directions are on the conventional cell's three axes.", "known_errors": "Against measurements, the main method's activation energies with equilibrium vacancies, taken at a pure element's chemical potential or midway between the two and not at these records' narrower limits, were 51% off on average (2.25 eV, and at worst 101% too high, for Mo in MoSi₂) for 10 cases in TiC, ZrC, NbC, NiAl, MoSi₂, TiSi₂, CoSi₂ and TiN, and 9 were too high. That misses our mark for the values. The other functionals erred alike. The cell's size and the search's limits explain a part. The rest, which wasn't tested, is probably that real samples are off stoichiometry, and diffuse by clusters of defects or along boundaries. So diffusion in a real film may be many decades faster. The barrier wasn't checked apart from the other terms. In tests, a final mesh 1.6 times as dense moved 9 barriers by 0.01 eV on average (0.4% of their size, and 0.03 eV at most), and 21 vacancies' formation energies by 0.03 eV on average (1.4% of their size, and 0.13 eV at most). Cells of twice the size moved 14 barriers by 0.09 eV on average (3.0% of their size, and 0.39 eV at most), and 12 vacancies' formation energies by 0.07 eV on average (2.3% of their size, and 0.29 eV at most). VASP in our DFT code's place moved 7 barriers by 0.01 eV on average (0.3% of their size, and 0.02 eV at most), and 4 vacancies' formation energies by 0.01 eV on average (0.3% of their size, and 0.02 eV at most). The search can miss a lower path or form. Of 53 routes that a test searched again, twice as hard and with other potentials, 4 ended with a saddle or a resting form over 0.1 eV lower, and 2 with one that much higher, by up to 23% of the barrier. Binding energies are less sure in proportion. The denser mesh moved 7 of them by 0.03 eV on average (9% of their size, and 0.06 eV at most), and the larger cells moved 10 by 0.04 eV (10%, and 0.14 eV at most).", "doubts": ["Some of these results are doubtful; see the notes after them."], "host": {"name": "Mo₃Al", "structure": "Cr₃Si type (A15)", "space_group": "Pm-3n (223)", "r²SCAN lattice constants, Å": [4.947, 4.947, 4.947], "r²SCAN bulk modulus, GPa": 235, "supercell": "128 sites, at least 13.99 Å from their images", "formation energy, eV per atom": {"r²SCAN": -0.26, "PBEsol": -0.24, "RPBE": -0.23, "optB86b-vdW": -0.23}, "r²SCAN mean Bader charges, e": {"Mo": -0.39, "Al": 1.18}, "r²SCAN chemical potentials, in eV from the pure elements'": {"Mo-rich": {"Mo": 0.0, "Al": -1.03}, "Al-rich": {"Mo": -0.34, "Al": 0.0}}}, "values": {"migration barrier, eV": {"r²SCAN": 3.57, "PBEsol": 3.51, "RPBE": 3.31, "optB86b-vdW": 3.36}, "vacancy's formation energy, eV": {"against pure Mo": {"r²SCAN": 3.36, "PBEsol": 3.35, "RPBE": 3.05, "optB86b-vdW": 3.2}, "Mo-rich": {"r²SCAN": 3.36, "PBEsol": 3.35, "RPBE": 3.05, "optB86b-vdW": 3.2}, "Al-rich": {"r²SCAN": 3.02, "PBEsol": 3.03, "RPBE": 2.74, "optB86b-vdW": 2.9}}, "activation energy with equilibrium vacancies, eV": {"Mo-rich": {"r²SCAN": 6.81, "PBEsol": 6.76, "RPBE": 6.24, "optB86b-vdW": 6.48}, "Al-rich": {"r²SCAN": 6.46, "PBEsol": 6.44, "RPBE": 5.93, "optB86b-vdW": 6.18}}, "binding energy of the lowest pair, eV": {"r²SCAN": 0.12, "PBEsol": 0.1, "RPBE": 0.13, "optB86b-vdW": 0.09}, "activation energy at a fixed concentration of vacancies, eV": {"r²SCAN": 3.45, "PBEsol": 3.41, "RPBE": 3.19, "optB86b-vdW": 3.27}, "r²SCAN binding energy of a pair 4.63 Å apart, partly with the quicker settings, eV": -0.06, "the path's highest hop that moves the guest": {"in which": "the guest moves 3.09 Å", "its top over the lowest pair, eV": {"r²SCAN": 2.98, "PBEsol": 2.92, "RPBE": 2.75, "optB86b-vdW": 2.81}}, "directions": "That barrier is for travel in all three dimensions.", "agreement": "r²SCAN, PBEsol, RPBE and optB86b-vdW put the migration barrier from 3.31 to 3.57 eV, a spread of 7% of r²SCAN's value."}, "rates": {"about": "Each is log₁₀ of a rate in s⁻¹, as ν exp(−E/kT) with that functional's energy. ν is 4.1 THz, the frequency in a sine-shaped well of the limiting hop's r²SCAN height, length and mass. That leaves out the entropy and the number of equivalent hops, which can add two or more decades, and an error of 0.1 eV is 0.75 decades at 400 °C.", "one pair's passages over the highest saddle": {"100 °C": {"r²SCAN": -35.5, "PBEsol": -34.9, "RPBE": -32.2, "optB86b-vdW": -32.8}, "400 °C": {"r²SCAN": -14.1, "PBEsol": -13.7, "RPBE": -12.2, "optB86b-vdW": -12.6}, "800 °C": {"r²SCAN": -4.1, "PBEsol": -3.9, "RPBE": -3.0, "optB86b-vdW": -3.2}}}, "the lowest form, in r²SCAN": {"form": "The guest is on a site of Mo, 0.13 Å from its centre. Empty site: Mo (2.3 Å from the guest).", "guest's nearest atoms' distances, Å": {"Mo": [2.57, 3.01, 3.01, 3.01, 3.01, 3.07, 3.07, 3.07, 3.07], "Al": [2.72, 2.72, 2.81, 2.81]}, "guest's Bader charge, e": 1.21, "guest's Bader volume, Å³": 11.4, "guest's moment, μB": 0.0, "relaxation volume, Å³": -2.6, "atoms around the guest (x y z from it, Å)": "Mo 2.57 0.00 0.00; Al -1.15 0.00 -2.47; Al -1.15 0.00 2.47; Al 1.36 2.45 0.00; Al 1.36 -2.46 0.00; Mo -1.09 2.52 -1.23; Mo -1.09 -2.52 -1.23; Mo -1.08 2.52 1.24; Mo -1.09 -2.53 1.23; Mo 1.35 1.23 -2.47; Mo 1.35 -1.23 -2.47; Mo 1.35 -1.23 2.47; Mo 1.35 1.23 2.47"}, "the highest saddle, in r²SCAN": {"on a hop in which": "an atom of Mo moves 3.13 Å", "that atom's nearest atoms' distances, Å": {"Mo": [2.44, 2.45], "Al": [2.49, 2.49], "Ti": [2.59]}, "guest's nearest atoms' distances, Å": {"Mo": [2.47, 2.47, 2.59, 2.93, 2.93, 3.0, 3.0, 3.04, 3.04], "Al": [2.69, 2.69, 2.95, 2.96]}, "guest's Bader charge, e": 1.06, "guest's Bader volume, Å³": 10.2, "guest's moment, μB": 0.0, "relaxation volume, Å³": -0.1, "atoms around the guest (x y z from it, Å)": "Mo 2.46 0.10 0.11; Mo -2.47 0.11 0.11; Mo -0.01 1.84 1.83; Al -1.24 0.10 -2.39; Al 1.24 -2.39 0.11; Mo 1.24 -1.15 -2.38; Mo -1.25 -2.39 -1.15; Al 1.35 2.62 -0.10; Al -1.36 -0.11 2.63; Mo -1.22 2.54 -1.02; Mo 1.22 -1.02 2.54; Mo 1.25 1.32 -2.43; Mo -1.25 -2.44 1.33"}, "path": {"about": "Energies here are r²SCAN's with the quicker settings, over form A, which is the lowest with the final ones. These hops can be repeated without end, and each round advances the guest by 2.86 Å along [1 -1 -1] on average.", "forms": {"A": {"energy, eV": 0.0, "form": "The guest is on a site of Mo, 0.13 Å from its centre. Empty site: Mo (2.3 Å from the guest)."}, "B": {"energy, eV": 0.18, "form": "The guest is on a site of Mo, 0.03 Å from its centre. Empty site: Mo (4.6 Å from the guest)."}, "C": {"energy, eV": 0.28, "form": "The guest is on a site of Mo, 0.04 Å from its centre. Empty site: Mo (3.1 Å from the guest)."}}, "hops": [{"from": "B", "to": "C", "in which": "an atom of Mo moves 2.22 Å", "top, eV": null, "note": "Its top wasn't converged in DFT, but was judged to lie below the highest."}, {"from": "C", "to": "C", "in which": "an atom of Mo moves 2.26 Å", "top, eV": null, "note": "Its top wasn't converged in DFT, but was judged to lie below the highest."}, {"from": "C", "to": "C", "in which": "an atom of Mo moves 3.13 Å", "top, eV": 3.52}, {"from": "C", "to": "C", "in which": "an atom of Mo moves 2.26 Å", "top, eV": null, "note": "Its top wasn't converged in DFT, but was judged to lie below the highest."}, {"from": "C", "to": "C", "in which": "the guest moves 3.09 Å", "top, eV": 2.94}, {"from": "C", "to": "B", "in which": "an atom of Mo moves 2.22 Å", "top, eV": null, "note": "Its top wasn't converged in DFT, but was judged to lie below the highest."}]}, "notes_on_the_results": {"doubts": ["A host atom's hop limits the path, and atoms can take wrong sites well under its top. Cycles with two host atoms on wrong sites weren't tried, so the barrier is an upper bound."]}, "run_times": ["r²SCAN relaxation of the perfect supercell, in our DFT code (128 atoms): 73 s on 16 vCPUs (AMD EPYC).", "r²SCAN single points at the full cutoff, on the fine mesh with a search for lower electronic states, and on the coarse mesh, in our DFT code, 7 runs (127 to 128 atoms): 38 to 46 s each on one H100.", "single points in PBEsol, RPBE, optB86b-vdW, in our DFT code, 4 runs (127 to 128 atoms): 11 to 30 s each on one H100.", "relaxations of a reference crystal or molecule in each functional, in our DFT code, 8 runs (1 to 8 atoms): 5 to 21 s each on 8 vCPUs (AMD EPYC).", "a search for forms and paths with the learned potential PET-MAD-S 1.6, which only proposes structures (127 atoms): 712 s on 8 vCPUs (AMD EPYC).", "a stretch of the search for the lowest path, which is many r²SCAN relaxations and elastic bands, in our DFT code (127 atoms): 211 s on one H100.", "a search for single sites' forms with the learned potential PET-MAD-S 1.6, which only proposes structures, 2 runs (127 to 128 atoms): 106 to 300 s each on 4 vCPUs (AMD EPYC).", "r²SCAN relaxations of one site, in our DFT code, 2 runs (127 to 128 atoms): 239 to 331 s each on 8 vCPUs (AMD EPYC, AMD EPYC 9755)."]}